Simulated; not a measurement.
{"formula": "FeCo2Ge2", "space_group": "Pmma", "property": "surface energy and work function", "of": {"face": "(1 0 0)", "terminations": ["FeCo, with CoGe2 at 1.24 Å beneath it as cut", "CoGe2, with FeCo at 1.24 Å beneath it as cut"]}, "method": {"name": "r²SCAN on a slab", "program": "dft", "known_error": "In our r²SCAN tests on four faces of Fe and Ni, work functions were 0.25 to 1.0 eV too low, and Fe's mean surface energy matched measurement; other magnets' are untested."}, "notes": ["The slab was started in the crystal's magnetic order, and no other was tried at the face.", "The surface stress is rough: in our test on one face of a metal, it went from 0.8 to 1.9 N/m with the mesh and the thickness.", "The moments are sizes, for each element's outermost atoms, however deep those lie. Each is within a sphere whose radius is about 0.4 of its atom's shortest bond, so a change in that bond at the face changes the value by that alone.", "The cut breaks 19.6 Co–Ge (2.39 to 2.50 Å), 11.8 Fe–Ge (2.62 to 2.86 Å), 7.9 Co–Co (2.49 to 2.57 Å), 7.9 Fe–Co (2.52 Å) and 3.9 Fe–Fe (2.49 Å) bonds per nm², for the two new faces together.", "The slab's two sides differ, so its energy and stress are their means, and any pair of numbers is in the order of the terminations.", "The slab is bare and stoichiometric. A learned potential (PET-OMat) chose its cut and starting positions, from which r²SCAN relaxed it, with its middle held. A reconstruction may have been missed, and no other thickness was tried.", "The remaining notes are on the crystal's structure and ground state.", "r²SCAN puts the magnetic metals Cr, Fe and Co too low in energy beside many of their compounds, so one that has been made can seem unstable, most of all where that element is among its competing phases.", "r²SCAN can give a metal moments that are too large, or that the real one lacks, and can choose the wrong order."], "caution": "The crystal's structure or ground state is in some doubt; see the notes after the results.", "structure": {"cell": {"a": 4.974, "b": 3.788, "c": 6.719}, "sites": [["Fe", "2a", 0, 0, 0], ["Co", "2d", 0, 0.5, 0.5], ["Co", "2f", 0.25, 0.5, 0.165], ["Ge", "2e", 0.25, 0, 0.3828], ["Ge", "2f", 0.25, 0.5, 0.8044]], "relaxed_in": "r²SCAN", "starting_structure": "a calculated one from the Alexandria database", "slab": {"atoms": 30, "thickness_A": 14.9, "surface_cell": {"a": 3.79, "b": 6.72, "gamma": 90.0}}}, "values": {"mean_surface_energy_J_per_m2": 1.85, "work_function_eV": [3.75, 4.47], "mean_tensile_surface_stress_averaged_over_directions_N_per_m": 0.2, "outer_atoms_move_out_from_slab_middle_A": [{"Fe": -0.17, "Co": 0.01}, {"Co": -0.23, "Ge": -0.14}], "moment_within_spheres_of_topmost_atoms_μB": [{"Fe": 2.92, "Co": 1.74}, {"Fe": 2.63, "Co": 1.02}], "their_moment_within_spheres_in_the_crystal_μB": [{"Fe": 2.75, "Co": 0.15}, {"Fe": 2.75, "Co": 1.01}]}, "ground_state": {"method": "r²SCAN", "program": "dft", "energy_above_hull_meV_per_atom": 110, "magnetic_order": "ferromagnetic", "kind_of_order_is_decided_in_this_method": false}, "notes_on_the_results": {"notes": ["Another cut of this face gives 1.87 J/m², as the mean of its two sides.", "Another cut of this face gives 1.85 J/m².", "The remaining notes are on the crystal's structure and ground state.", "The magnetic order is undecided, since the lowest states are too close to rank with confidence."]}, "run_times": {"this_property": ["The learned potential PET-OMat, first guess at the structure, which DFT may not use (10 atoms): 8 s on 4 vCPUs (Intel Xeon).", "The learned potential PET-OMat, screening and relaxations of candidate slabs, 3 runs (at most 96 atoms): from 61 s (1 face) to 2.9 min (14 faces) on 16 vCPUs (AMD EPYC), summing to 4.9 min.", "r²SCAN relaxation in a fixed cell, 6 runs (spin-polarised, cell with vacuum): from 65 s (20 atoms, 80 k-points, 5 steps) to 10 min (60 atoms, 30 k-points, 8 steps) on 16 vCPUs (AMD EPYC), summing to 29 min.", "r²SCAN single point, 11 runs (spin-polarised): from 37 s (10 atoms, 1,650 k-points) to 14 min (60 atoms, 60 k-points, cell with vacuum) on 16 vCPUs (AMD EPYC), summing to 35 min.", "Together these used 18 vCPU-hours.", "These runs were for 6 cuts of its faces together."]}}